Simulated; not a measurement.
{"formula": "Zr6AgSb2", "space_group": "P-62m", "property": "electric field gradients and quadrupole couplings", "method": {"name": "r²SCAN", "program": "dft", "known_error": "In our tests on 74 crystals, 83 quadrupole couplings of various elements lay typically 10% from the measured ones, and within 25% four times in five, though small ones can be far off."}, "notes": ["The gradients are for atoms at rest. Vzz is the tensor's principal value of largest size. A coupling is the size of eQVzz/h, for the isotope's tabulated quadrupole moment Q (Stone, IAEA, INDC(NDS)-0833, 2021). A site's number counts its element's sites in the structure's order.", "Spin–orbit coupling is left out, which can move the gradients at and beside Sb. In our tests it moved some heavy elements' by next to nothing, and Bi's in Bi₂Se₃ by over half."], "caution": "Some of these results are doubtful; see the notes after them.", "values": {"sites": {"Zr1": {"Vzz_1e21_V_per_m2": -6.01, "asymmetry": 0.81, "isotope": "91Zr", "quadrupole_coupling_size_MHz": 25.6, "highest_NQR_line_MHz": 6.98}, "Zr2": {"Vzz_1e21_V_per_m2": 3.08, "asymmetry": 0.6, "isotope": "91Zr", "quadrupole_coupling_size_MHz": 13.1, "highest_NQR_line_MHz": 3.71}, "Ag": {"Vzz_1e21_V_per_m2": 5.18, "asymmetry": 0.0}, "Sb": {"Vzz_1e21_V_per_m2": 3.75, "asymmetry": 0.0, "Vzz_axis": "along c", "isotope": "121Sb", "quadrupole_coupling_size_MHz": 49.2, "highest_NQR_line_MHz": 14.8}}}, "structure": {"cell": {"a": 7.82, "c": 3.798}, "sites": [["Zr", "3f", 0.4073, 0, 0], ["Zr", "3g", 0.7458, 0, 0.5], ["Ag", "1a", 0, 0, 0], ["Sb", "2d", "1/3", "2/3", 0.5]], "relaxed_in": "r²SCAN", "starting_structure": "a calculated one from the Alexandria database"}, "ground_state": {"method": "r²SCAN", "program": "dft", "energy_above_hull_meV_per_atom": 36, "magnetic_order": "none"}, "notes_on_the_results": {"notes": ["By Löwdin's projections, Sb's p orbital along the axis of Vzz holds 1.23 electrons, and the two across it 1.27 each on average. These counts move charge from anions to cations, so they compare only between sites with like neighbours, and to about 0.03 electron. In our tests an imbalance of under 0.2 electron followed the gradient poorly.", "At Zr1, Zr2 and Ag, a coarser mesh of k-points may change the gradient by up to a quarter, or by 0.04 × 10²¹ V/m² where it is small.", "Where the asymmetry is near 1, Vzz's sign and axis say little."]}, "run_times": {"this_property": ["r²SCAN single point with electric field gradients (9 atoms, 2,662 k-points): 19 s on 16 vCPUs (AMD EPYC).", "r²SCAN single point with electric field gradients (9 atoms, 1,088 k-points): 36 s on 4 vCPUs (AMD EPYC).", "r²SCAN single point (9 atoms, 637 k-points): 27 s on 4 vCPUs (AMD EPYC).", "Together these used 9.3 vCPU-minutes."]}}